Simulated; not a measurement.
{"formula": "EuHfF7", "space_group": "P2_1", "property": "relaxed structure and formation energy", "method": {"name": "r²SCAN", "program": "dft", "known_error": "On oxides and halides in our tests, it missed measured formation enthalpies by 0.07 eV per atom and volumes by 1% on average. Its competing phases and elements may have used any of our builds. Put on one zero, their energies agreed within 0.13 meV per atom in nine of ten, but about one magnetic run in fifty ended in another state."}, "notes": ["The values with spin–orbit coupling rest on a further run, with no atom moved and the spins started along c. All the others leave it out.", "The hull is built from a list of measured and predicted phases of these elements, in the same method. Most of those were relaxed by a learned potential and then loosely by DFT, which in a few left the potential's cell as it was.", "In our tests the cohesive energies of 22 transition metals missed by 0.4 eV per atom on average, and a compound carries its elements' errors in proportion.", "A label such as F1 counts that element's sites, in the structure's order.", "The formation energy is relative to distorted bcc Eu (antiferromagnetic in r²SCAN), hcp Hf and F₂ molecules.", "Our list of phases has no other structure of this formula, so none was compared.", "The relaxed crystal is itself among the listed phases, one from the Materials Project.", "r²SCAN puts Eu's filled 4f levels too high, which narrows the gap of a compound of divalent Eu or closes it, and its volume can be 5% too small. It also binds trivalent Eu too weakly, by about 0.6 eV for each Eu atom beyond its usual error, in our test against measurement.", "Beside the open 4f shell of trivalent Ce, Eu or Yb, the gap in r²SCAN usually opens at the 4f levels, and was 4 to 8 times too narrow in our tests on five oxides.", "With spin–orbit coupling a gap in r²SCAN is usually too narrow, so it needn't be nearer the real one than the gap without.", "r²SCAN can choose the wrong magnetic order, or give one to a crystal that really has none."], "caution": "Some of these results are doubtful; see the notes after them.", "values": {"formation_energy_eV_per_atom": -4.022, "energy_above_hull_meV_per_atom": 18, "cohesive_energy_eV_per_atom": 5.66, "band_gap_eV": 0.9, "gap_is_direct": true, "least_direct_gap_eV": 0.9, "density_g_per_cm3": 5.35, "volume_Å3_per_atom": 15.98, "magnetic_order": "ferromagnetic", "kind_of_order_is_decided_in_this_method": false, "net_moment_μB_per_formula_unit": 6.0, "formation_energy_with_spin_orbit_eV_per_atom": -4.029, "band_gap_with_spin_orbit_eV": 0.77, "dimensions_of_bonding": 3, "is_polar": true, "nearest_neighbours_Å": {"Hf–F": 2.0, "Eu–F": 2.22}, "neighbours": {"Eu": "8 F at 2.22 to 2.42 Å [EuF₈ triangular dodecahedron]", "Hf": "6 F (4 at 2.00 and 2 at 2.01 Å) [HfF₆ octahedron, angles 86 to 95°]", "F1": "2 Eu at 2.22 and 2.25 Å (155° apart)", "F2, F3, F4, F5, F6 and F7": "1 Hf at 2.00 to 2.01 Å and 1 Eu at 2.30 to 2.42 Å"}, "lowest_mixture_of_other_formulas": [{"formula": "HfF4", "space_group": "P4_2/m", "share_of_atoms": 0.556, "formation_energy_eV_per_atom": -4.076, "structure_is_by_analogy": true}, {"formula": "EuF3", "space_group": "P6_3cm", "share_of_atoms": 0.444, "formation_energy_eV_per_atom": -3.995, "structure_is_by_analogy": true}], "energy_above_that_mixture_meV_per_atom": 18}, "structure": {"cell": {"a": 6.154, "b": 5.775, "c": 8.298, "beta": 102.7}, "sites": [["Eu", "2a", 0.154, 0, 0.1878], ["Hf", "2a", 0.3142, 0.9901, 0.7254], ["F", "2a", 0.0494, 0.3125, 0.0269], ["F", "2a", 0.0703, 0.2234, 0.7132], ["F", "2a", 0.1025, 0.7216, 0.7068], ["F", "2a", 0.2649, 0.0002, 0.4795], ["F", "2a", 0.3596, 0.9855, 0.9713], ["F", "2a", 0.4483, 0.2512, 0.2661], ["F", "2a", 0.4409, 0.7258, 0.2565]], "relaxed_in": "r²SCAN", "before_relaxation": {"source": "a calculated one from the Materials Project", "space_group": "P2_1", "cell": {"a": 6.131, "b": 5.716, "c": 8.263, "beta": 102.24}, "sites": [["Eu", "2a", 0.1574, 0, 0.1878], ["Hf", "2a", 0.3108, 0.9896, 0.7247], ["F", "2a", 0.0503, 0.3206, 0.0302], ["F", "2a", 0.0537, 0.2054, 0.7155], ["F", "2a", 0.1172, 0.7059, 0.7115], ["F", "2a", 0.2571, 0.0016, 0.4796], ["F", "2a", 0.3632, 0.989, 0.971], ["F", "2a", 0.4396, 0.2664, 0.2705], ["F", "2a", 0.4601, 0.7415, 0.2619]]}}, "notes_on_the_results": {"notes": ["DFT reaches this structure both by itself and after a learned potential has taken the relaxation's first steps. No distortion of lower symmetry was looked for, except any that an order of spins or orbitals brings, so the crystal may be unstable against one.", "Through its 8 F, Eu shares corners with 2 Eu and 6 Hf. Through its 6 F, Hf shares corners with 6 Eu.", "The HfF₄ in the mixture lies 6 meV per atom below a measured form, which is in space group C2/c (COD 1539700).", "The EuF₃ in the mixture lies 3 meV per atom below a measured form, which is in space group Pnma (COD 1532444).", "Its Eu has a moment of about 6 μB, which marks it as trivalent, or nearly so. The real trivalent ion has no moment in its ground state, since its orbital moment, which is left out here, cancels its spin. r²SCAN also puts its one empty majority-spin 4f level at or just above the Fermi level, which closes any real gap or makes it far too narrow.", "The magnetic order is undecided, since the lowest states are too close to rank with confidence.", "The band gap is direct, at Γ. Both edges of the gap belong to the majority spin."]}, "run_times": {"relaxation_and_ground_state": ["The learned potential PET-OMat, first guess at the structure, which DFT may not use (18 atoms): 9 s on 4 vCPUs (AMD EPYC).", "r²SCAN single point, 2 runs (18 atoms, 36 k-points, spin-polarised): 46 to 52 s each on 4 vCPUs (Intel Xeon).", "r²SCAN single point, 18 runs (spin-polarised): from 20 s (18 atoms, 72 k-points, light settings) to 2.2 min (36 atoms, 40 k-points, light settings) on 16 vCPUs, summing to 17 min.", "r²SCAN relaxation, 2 runs (18 atoms, spin-polarised): 26 s (36 k-points, 5 steps) and 79 s (60 k-points, 8 steps) on 16 vCPUs (Intel Xeon).", "r²SCAN single point with band energies, 3 runs (18 atoms, spin-polarised): from 29 s (144 k-points, bands at 15 k-points) to 1.8 min (144 k-points, bands at 161 k-points) on 16 vCPUs, summing to 2.8 min.", "r²SCAN+SOC single point with band energies, 2 runs (18 atoms, 48 k-points): 39 s (bands at 18 k-points) and 91 s (with a search for the band edges over many further k-points) on 16 vCPUs.", "Together these used 6.5 vCPU-hours."]}}